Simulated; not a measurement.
{"formula": "AgCrTaS4", "space_group": "Imma", "property": "relaxed structure and formation energy", "method": {"name": "r²SCAN", "program": "dft", "known_error": "On magnetic metals in our tests, it missed measured formation enthalpies by 0.08 eV per atom and volumes by 2% on average. Its competing phases and elements may have used any of our builds. Put on one zero, their energies agreed within 0.13 meV per atom in nine of ten, but about one magnetic run in fifty ended in another state."}, "notes": ["A learned potential took the relaxation's first steps, and DFT finished it. No distortion of lower symmetry was looked for, except any that an order of spins or orbitals brings, so the crystal may be unstable against one.", "The values with spin–orbit coupling rest on a further run, with no atom moved and the spins started along c. All the others leave it out.", "The hull is built from a list of measured and predicted phases of these elements, in the same method. Most of those were relaxed by a learned potential and then loosely by DFT, which in a few left the potential's cell as it was.", "In our tests the cohesive energies of 22 transition metals missed by 0.4 eV per atom on average, and a compound carries its elements' errors in proportion.", "The states at the Fermi level are averaged over about 0.1 eV.", "A label such as S1 counts that element's sites, in the structure's order.", "The formation energy is relative to fcc Ag, antiferromagnetic bcc Cr, bcc Ta and orthorhombic S₈.", "Our list of phases has no other structure of this formula, so none was compared.", "Without a U, r²SCAN can turn an insulating sulfide or selenide with moments into a metal, as r²SCAN did GaV₄S₈ in our tests, though most such metals had no gap in HSE06 either.", "r²SCAN can give a metal moments that are too large, or that the real one lacks, and can choose the wrong order."], "values": {"formation_energy_eV_per_atom": -0.875, "energy_above_hull_meV_per_atom": 69, "cohesive_energy_eV_per_atom": 4.61, "band_gap_eV": 0.0, "states_at_fermi_level_per_eV_per_atom": 0.36, "unenhanced_sommerfeld_coefficient_mJ_per_K2_per_mol_of_atoms": 0.84, "density_g_per_cm3": 5.66, "volume_Å3_per_atom": 19.67, "magnetic_order": "ferromagnetic", "kind_of_order_is_decided_in_this_method": true, "net_moment_μB_per_formula_unit": 3.47, "formation_energy_with_spin_orbit_eV_per_atom": -0.873, "band_gap_with_spin_orbit_eV": 0.0, "states_at_fermi_level_with_spin_orbit_per_eV_per_atom": 0.36, "dimensions_of_bonding": 3, "is_polar": false, "nearest_neighbours_Å": {"Ag–S": 2.45, "Cr–S": 2.46, "Ta–S": 2.46}, "neighbours": {"Ag": "4 S at 2.45 Å [AgS₄ tetrahedron]", "Cr": "6 S at 2.46 Å [CrS₆ octahedron, angles 81 to 99°]", "Ta": "6 S (2 at 2.46 and 4 at 2.48 Å) [TaS₆ octahedron, angles 83 to 97°]", "S1": "1 Ag at 2.45 Å, 1 Cr at 2.46 Å and 2 Ta at 2.48 Å", "S2": "1 Ag at 2.45 Å, 2 Cr at 2.46 Å and 1 Ta at 2.46 Å"}, "shortest_distances_of_other_pairs_Å": {"Ta–Ta": 3.54, "Cr–Ta": 3.66, "Cr–Cr": 3.72}, "lowest_mixture_of_other_formulas": [{"formula": "Ag2Cr3TaS8", "space_group": "Pmna", "share_of_atoms": 0.4, "formation_energy_eV_per_atom": -0.89, "structure_is_from": "the Materials Project"}, {"formula": "AgTa4S8", "space_group": "P6_3/mmc", "share_of_atoms": 0.371, "formation_energy_eV_per_atom": -1.124, "structure_is_by_analogy": true}, {"formula": "AgCrS2", "space_group": "R-3m", "share_of_atoms": 0.229, "formation_energy_eV_per_atom": -0.744, "structure_is_by_analogy": true}], "energy_above_that_mixture_meV_per_atom": 69}, "structure": {"cell": {"a": 7.084, "b": 7.443, "c": 10.447}, "sites": [["Ag", "4e", 0, 0.25, 0.6274], ["Cr", "4a", 0, 0, 0], ["Ta", "4c", 0.25, 0.25, 0.25], ["S", "8h", 0, 0.0174, 0.235], ["S", "8i", 0.225, 0.25, 0.0154]], "relaxed_in": "r²SCAN", "before_relaxation": {"source": "a calculated one from the Alexandria database", "space_group": "Imma", "cell": {"a": 7.108, "b": 7.502, "c": 10.396}, "sites": [["Ag", "4e", 0, 0.25, 0.6273], ["Cr", "4a", 0, 0, 0], ["Ta", "4c", 0.25, 0.25, 0.25], ["S", "8h", 0, 0.0183, 0.2358], ["S", "8i", 0.2214, 0.25, 0.0135]]}}, "notes_on_the_results": {"notes": ["Through its 4 S, Ag shares corners with 6 Cr and 6 Ta. Through its 6 S, Cr shares edges with 2 Cr and 4 Ta, and corners with 6 Ag. Through its 6 S, Ta shares edges with 4 Cr and 2 Ta, and corners with 6 Ag.", "The AgCrS₂ in the mixture lies 14 meV per atom below a measured form, which is in space group R3m (COD 1534298)."]}, "run_times": {"relaxation_and_ground_state": ["The learned potential PET-OMat, first guess at the structure, which DFT may not use (14 atoms): 12 s on 4 vCPUs (AMD EPYC).", "r²SCAN single point, 2 runs (14 atoms): 14 s (192 k-points, light settings) and 19 s (45 k-points, spin-polarised) on 4 vCPUs (AMD EPYC).", "r²SCAN single point, 17 runs (spin-polarised): from 10 s (14 atoms, 192 k-points, light settings) to 68 s (56 atoms, 48 k-points, light settings) on 16 vCPUs (AMD EPYC), summing to 9.4 min.", "r²SCAN relaxation, 3 runs (spin-polarised): from 17 s (14 atoms, 144 k-points, 7 steps) to 76 s (28 atoms, 72 k-points, 6 steps) on 16 vCPUs (AMD EPYC), summing to 2.2 min.", "r²SCAN single point with band energies (14 atoms, 384 k-points, bands at 176 k-points, spin-polarised): 37 s on 16 vCPUs (AMD EPYC).", "r²SCAN single point with density of states (14 atoms, 4×4×4 k-mesh, 8×8×8 k-mesh for the density of states, spin-polarised): 20 s on 16 vCPUs (AMD EPYC).", "r²SCAN+SOC single point with density of states (14 atoms, 4×4×4 k-mesh, 8×8×8 k-mesh for the density of states): 43 s on 16 vCPUs (AMD EPYC).", "Together these used 3.6 vCPU-hours."]}}